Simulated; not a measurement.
{"series": "Cl on Te in ZnTe", "what_changes": "the dopant's concentration, and with it the shape of its ordered array", "about": "These values are gathered from the members' own records, and the series may have further members that aren't given here. A pair of members is compared in the methods that have both. The methods disagree on it if two put it in opposite orders, each by more than any stated margin, and it's otherwise too close to tell if one is within that margin. Signs are counted likewise. A percentage is null where the mean size is within the margin. Agreement between methods doesn't show that they're right.", "quantities": [{"quantity": "free electrons for each dopant, with holes negative", "methods_and_checks": ["Plane-wave PAW calculations in VASP 6.6.1 (our patched build) of ordered supercells with the undoped lattice, on r²SCAN's structures (with rVV10 in a layered host), with no spin–orbit coupling. Our own script unfolds their bands onto the host's."], "members": [{"member": "1.56% of the Te sites (2.8×10²⁰ cm⁻³)", "note": "In r²SCAN, TASK and LAK its effect on the Fermi level is uncertain. In LAK a band edge isn't well defined.", "r²SCAN": 1.0, "TASK": 1.0, "LAK": 1.0}, {"member": "3.12% of the Te sites (5.6×10²⁰ cm⁻³)", "note": "In HSE06, r²SCAN and LAK its carriers are neither clearly free nor clearly bound. In HSE06, r²SCAN and LAK a band edge isn't well defined.", "TASK": 1.0}, {"member": "6.25% of the Te sites (1.1×10²¹ cm⁻³)", "HSE06": 1.0, "r²SCAN": 1.0, "TASK": 1.0, "LAK": 1.0}], "agreement": {"margin": 0.15, "all methods": {"on_each_member's_sign": {"agree": 2, "disagree": 0}, "on_each_pair's_order": {"agree": 0, "disagree": 0, "too_close_to_tell": 1}}, "r²SCAN against TASK": {"on_each_member's_sign": {"agree": 2, "disagree": 0}, "on_each_pair's_order": {"agree": 0, "disagree": 0, "too_close_to_tell": 1}, "mean_difference": 0.0, "mean_absolute_difference_as_percent_of_the_mean_size": 0.0, "mean_absolute_difference_in_changes_between_members_as_percent_of_their_mean_size": null}, "LAK against TASK": {"on_each_member's_sign": {"agree": 2, "disagree": 0}, "on_each_pair's_order": {"agree": 0, "disagree": 0, "too_close_to_tell": 1}, "mean_difference": 0.0, "mean_absolute_difference_as_percent_of_the_mean_size": 0.0, "mean_absolute_difference_in_changes_between_members_as_percent_of_their_mean_size": null}}}, {"quantity": "the change in the gap between the host's band edges, at the undoped lattice, in eV", "methods_and_checks": ["Plane-wave PAW calculations in VASP 6.6.1 (our patched build) of ordered supercells with the undoped lattice, on r²SCAN's structures (with rVV10 in a layered host), with no spin–orbit coupling. Our own script unfolds their bands onto the host's. None of these functionals has the carriers' dynamical screening, which narrows a real doped crystal's gap, and only the hybrid has part of their exchange. The gap's narrowing by carriers missed our check: for Si in β-Ga₂O₃ and Zn in GaAs, HSE06 gave only about 12% of that inferred from measurements, and the meta-GGAs about 5%. For 11 isovalent dopants in tetrahedral hosts and In₂O₃, HSE06's change of gap, with the lattice free, always had the measured sign, and a median error of 0.02 eV, or 18% (15 to 34% in the meta-GGAs). It missed our check on the differences between one host's dopants. The array's shape matters. For 147 dopants in two shapes of cell, scaled to one concentration, r²SCAN's change of gap differed by a median of 0.012 eV (28% of it), and for one in ten by over 0.04 eV, or more than its own size. The edges are the host's own, at Γ and at Γ, and each is the mean of any states that the dopant splits, at one k-point of the cell. Its own states, a split-off one or another valley may lie further into the gap."], "members": [{"member": "1.56% of the Te sites (2.8×10²⁰ cm⁻³)", "note": "In r²SCAN, TASK and LAK its effect on the Fermi level is uncertain. In LAK a band edge isn't well defined.", "r²SCAN": -0.18, "TASK": -0.212}, {"member": "3.12% of the Te sites (5.6×10²⁰ cm⁻³)", "note": "In HSE06, r²SCAN and LAK its carriers are neither clearly free nor clearly bound. In HSE06, r²SCAN and LAK a band edge isn't well defined.", "TASK": -0.275}, {"member": "6.25% of the Te sites (1.1×10²¹ cm⁻³)", "HSE06": -0.301, "r²SCAN": -0.255, "TASK": -0.258, "LAK": -0.3}], "agreement": {"margin": 0.01, "all methods": {"on_each_member's_sign": {"agree": 2, "disagree": 0}, "on_each_pair's_order": {"agree": 1, "disagree": 0}}, "r²SCAN against TASK": {"on_each_member's_sign": {"agree": 2, "disagree": 0}, "on_each_pair's_order": {"agree": 1, "disagree": 0}, "mean_difference": 0.0175, "mean_absolute_difference_as_percent_of_the_mean_size": 7.4, "mean_absolute_difference_in_changes_between_members_as_percent_of_their_mean_size": 63.0}}}, {"quantity": "the electrons' optical mass, in free electron masses", "methods_and_checks": ["Plane-wave PAW calculations in VASP 6.6.1 (our patched build) of ordered supercells with the undoped lattice, on r²SCAN's structures (with rVV10 in a layered host), with no spin–orbit coupling. Our own script unfolds their bands onto the host's. The masses missed our check against measured plasma energies: for 10 pairs of host and dopant, HSE06's median error was 32%, and the meta-GGAs' 19 to 34%. In HSE06, Mo in In₂O₃ got no mass, and counts as a miss. P in Ge was within 1%, Sn in In₂O₃ about 10% too light, C in GaAs 45% too heavy, and Nb in SrTiO₃ 65% too light. Two labs' masses for Al in ZnO themselves differ by a factor of 1.8. Between two shapes of cell, for 120 donors and acceptors in r²SCAN, the dopant's effect on the Fermi level differed by a median of 0.006 eV (2% of its depth), and for one in ten by over 0.04 eV (9%). Its effect on the mass differed by under 4% of the mass for nine in ten."], "members": [{"member": "1.56% of the Te sites (2.8×10²⁰ cm⁻³)", "note": "In r²SCAN, TASK and LAK its effect on the Fermi level is uncertain. In LAK a band edge isn't well defined.", "r²SCAN": 0.234, "TASK": 0.253, "LAK": 0.236}, {"member": "3.12% of the Te sites (5.6×10²⁰ cm⁻³)", "note": "In HSE06, r²SCAN and LAK its carriers are neither clearly free nor clearly bound. In HSE06, r²SCAN and LAK a band edge isn't well defined.", "TASK": 0.296}]}, {"quantity": "the electrons' optical mass over that of the undoped host's rigid bands with as many, less one, in %", "methods_and_checks": ["Plane-wave PAW calculations in VASP 6.6.1 (our patched build) of ordered supercells with the undoped lattice, on r²SCAN's structures (with rVV10 in a layered host), with no spin–orbit coupling. Our own script unfolds their bands onto the host's. Between two shapes of cell, for 120 donors and acceptors in r²SCAN, the dopant's effect on the Fermi level differed by a median of 0.006 eV (2% of its depth), and for one in ten by over 0.04 eV (9%). Its effect on the mass differed by under 4% of the mass for nine in ten."], "members": [{"member": "1.56% of the Te sites (2.8×10²⁰ cm⁻³)", "note": "In r²SCAN, TASK and LAK its effect on the Fermi level is uncertain. In LAK a band edge isn't well defined.", "r²SCAN": 2.0, "TASK": 2.0, "LAK": 1.0}, {"member": "3.12% of the Te sites (5.6×10²⁰ cm⁻³)", "note": "In HSE06, r²SCAN and LAK its carriers are neither clearly free nor clearly bound. In HSE06, r²SCAN and LAK a band edge isn't well defined.", "TASK": 10.0}]}, {"quantity": "the change in the gap once the lattice is free, in eV", "methods_and_checks": ["Plane-wave PAW calculations in VASP 6.6.1 (our patched build) of ordered supercells with the undoped lattice, on r²SCAN's structures (with rVV10 in a layered host), with no spin–orbit coupling. Our own script unfolds their bands onto the host's. None of these functionals has the carriers' dynamical screening, which narrows a real doped crystal's gap, and only the hybrid has part of their exchange. The gap's narrowing by carriers missed our check: for Si in β-Ga₂O₃ and Zn in GaAs, HSE06 gave only about 12% of that inferred from measurements, and the meta-GGAs about 5%. For 11 isovalent dopants in tetrahedral hosts and In₂O₃, HSE06's change of gap, with the lattice free, always had the measured sign, and a median error of 0.02 eV, or 18% (15 to 34% in the meta-GGAs). It missed our check on the differences between one host's dopants. The array's shape matters. For 147 dopants in two shapes of cell, scaled to one concentration, r²SCAN's change of gap differed by a median of 0.012 eV (28% of it), and for one in ten by over 0.04 eV, or more than its own size. The edges are the host's own, at Γ and at Γ, and each is the mean of any states that the dopant splits, at one k-point of the cell. Its own states, a split-off one or another valley may lie further into the gap. To that is added the undoped host's change of gap, in r²SCAN, under the strain that would free the doped cell."], "members": [{"member": "3.12% of the Te sites (5.6×10²⁰ cm⁻³)", "note": "In HSE06, r²SCAN and LAK its carriers are neither clearly free nor clearly bound. In HSE06, r²SCAN and LAK a band edge isn't well defined.", "TASK": -0.271}, {"member": "6.25% of the Te sites (1.1×10²¹ cm⁻³)", "HSE06": -0.295, "r²SCAN": -0.248, "TASK": -0.251, "LAK": -0.293}]}, {"quantity": "the lattice's mean linear strain over the dopants' density, in Å³", "methods_and_checks": [{"for": ["3.12% of the Te sites (5.6×10²⁰ cm⁻³)"], "about": "r²SCAN in VASP 6.6.1 (our patched build): the stress of an ordered supercell, relaxed at the undoped lattice, over the host's stiffness. Against measured lattices, for 17 dopants in Si, Ge, diamond, GaAs, GaSb and two oxides, the median error in the strain over the dopants' density was 0.25 Å³, or 9%, with every sign right, which passed our check. In those oxides, Nb's in SrTiO₃ was 1% too large, and Sn's in In₂O₃ 37% too small. It has no layered host."}, {"for": ["6.25% of the Te sites (1.1×10²¹ cm⁻³)"], "about": "r²SCAN in VASP 6.6.1 (our patched build): the stress of an ordered supercell, relaxed at the undoped lattice, over the host's stiffness. Against measured lattices, for 17 dopants in Si, Ge, diamond, GaAs, GaSb and two oxides, the median error in the strain over the dopants' density was 0.25 Å³, or 9%, with every sign right, which passed our check. In those oxides, Nb's in SrTiO₃ was 1% too large, and Sn's in In₂O₃ 37% too small. It has no layered host. "}], "members": [{"member": "3.12% of the Te sites (5.6×10²⁰ cm⁻³)", "note": "In HSE06, r²SCAN and LAK its carriers are neither clearly free nor clearly bound. In HSE06, r²SCAN and LAK a band edge isn't well defined.", "r²SCAN": -0.42}, {"member": "6.25% of the Te sites (1.1×10²¹ cm⁻³)", "r²SCAN": -0.38}]}]}